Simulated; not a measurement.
{"formula": "Sm(IO3)3", "space_group": "P2_1/c", "property": "point defect", "of": {"defect": "Cl on O's site", "site": ["O", "4e", 0.3627, 0.6641, 0.0466]}, "method": {"name": "HSE06 supercell at one k-point, with the atoms held where r²SCAN left them after a search in PBEsol, and corrected for its size", "program": "VASP 6.6.1, with our DFT code for the band gap and the permittivities, and pydefect 0.10.1 for the correction"}, "notes": ["Only the nearest neighbours are listed, so longer bonds may be left out.", "The remaining notes are on the crystal's structure and ground state.", "Sm is calculated as trivalent, with its 4f electrons held in the core, so their moment and levels are left out. Its PAW file is pslibrary's, regenerated with an added f projector that was set by agreement with VASP.", "Sm's empty 4f level may really lie below the conduction band, and narrow the gap.", "The gap in r²SCAN is usually too narrow, unless a real 4f level lies inside it.", "The ground state's values with spin–orbit coupling are our DFT code's without it, plus the changes that VASP finds in r²SCAN, since our DFT code can't add it with our PAW files that hold 4f electrons in the core."], "caution": "Some of these results are doubtful; see the notes after them.", "structure": {"cell": {"a": 7.205, "b": 8.596, "c": 13.499, "beta": 99.6}, "sites": [["Sm", "4e", 0.1736, 0.2433, 0.1444], ["I", "4e", 0.1692, 0.7061, 0.112], ["I", "4e", 0.2681, 0.0223, 0.8904], ["I", "4e", 0.3282, 0.544, 0.8578], ["O", "4e", 0.0224, 0.5232, 0.3873], ["O", "4e", 0.0283, 0.1691, 0.4864], ["O", "4e", 0.1478, 0.6919, 0.825], ["O", "4e", 0.1586, 0.5274, 0.1824], ["O", "4e", 0.233, 0.2086, 0.8256], ["O", "4e", 0.3207, 0.0792, 0.0205], ["O", "4e", 0.338, 0.0285, 0.2327], ["O", "4e", 0.3627, 0.6641, 0.0466], ["O", "4e", 0.4745, 0.1727, 0.6354]], "relaxed_in": "r²SCAN", "starting_structure": "a calculated one from the Materials Project"}, "values": {"host_band_gap_eV": 4.99, "stable_charges": [1, 0, -1], "transition_levels": [{"charges": "+1/0", "above_valence_band_eV": 2.08, "below_conduction_band_eV": 2.91}, {"charges": "0/-1", "above_valence_band_eV": 3.08, "below_conduction_band_eV": 1.92}]}, "ground_state": {"method": "r²SCAN", "program": "our DFT code", "energy_above_hull_meV_per_atom": 6, "magnetic_order_without_4f_moments": "none"}, "notes_on_the_results": {"notes": ["Charges from +1 to −1 were calculated, in a supercell of 104 atoms whose images lie 11.2 Å apart. There, at one mean-value k-point, away from Γ, VASP relaxed twelve defect structures with PBEsol, and then, with r²SCAN, the best at each charge that the defect held. A relaxation stops, often at its first step in the second functional, once it is predicted to gain under 4 meV more in the first or 8 meV in the second, and that gain is counted. One that runs out of steps may have up to 50 meV left. The size correction (after Kumagai and Oba) uses a static permittivity of 7.9 to 9.7 by axis. Of three sites it is on the one that is lowest at a charge of +1, by 0.18 and 0.56 eV in PBEsol. Its other charges were started only there, and on another site its levels may differ. Of the nine sites that O has, only three were calculated.", "VASP then ran HSE06 on four of the defect's structures and on the perfect cell, with the atoms held. Those are the states that were stable in r²SCAN or might become so, and the hybrid hasn't tested any other charge. The valence-band top is the perfect cell's highest level, moved by r²SCAN's step from its k-point to the true top, and the gap of 5.0 eV is HSE06's by our DFT code. These values leave out spin–orbit coupling, which narrows the ground state's gap by 0.04 eV. The 4f electrons of Sm are held in the core, so any band edge, level or trapping that they would bring is left out.", "As the Fermi level rises through the gap, the defect's charge goes from +1 to 0, then −1. (+1/0) lies 2.08 eV above the valence-band top and 2.91 eV below the conduction-band bottom. (0/−1) lies 3.08 eV above the valence-band top and 1.92 eV below the conduction-band bottom.", "Counting from the valence-band top, the study from r²SCAN's energies, in the same gap, has (+1/0) at 1.80 eV; (0/−1) unsettled at 3.26 eV. That study's energy at a charge of 0 isn't plain r²SCAN's, whose self-interaction tends to spread a carrier. The trapped electron's energy is taken from its orbital, as calculated in the same structure without that carrier. Not all of that study's levels are settled.", "At a charge of +1, it has 1 I at 2.49 Å, where O had 1 I at 1.81 Å, and lies 0.6 Å off the site, and one I atom has moved 0.7 Å away from the defect's site. At a charge of 0, with one unpaired electron and 75% of the atoms' spin on one I and one O, it has 4 I at 2.81 to 3.32 Å and 8 O at 3.09 to 3.37 Å, where O had 3 I at 1.81 to 2.98 Å and 6 O at 2.78 to 3.31 Å, and lies 0.5 Å off the site, and one I atom has moved 0.9 Å away from the defect's site. At a charge of −1, it has 3 I at 2.78 to 3.11 Å and 6 O at 3.02 to 3.33 Å, where O had 3 I at 1.81 to 2.98 Å and 5 O at 2.79 to 3.31 Å, and lies 0.4 Å off the site, and one I atom has moved 1.0 Å away from the defect's site.", "With self-interaction taken out, the study in r²SCAN traps an electron 3.19 eV from the conduction-band bottom, at a charge of 0. Methods can differ by half an eV or more on such a carrier, even on one structure.", "HSE06 often makes so wide a gap too narrow, by a few tenths of an eV or, in the widest, by over 2 eV, so levels may lie further from one edge or both than is given, and one just inside the true gap may be missed.", "The remaining notes are on the crystal's structure and ground state.", "The crystal lies 6 meV per atom above another structure of this formula, one built by analogy with a form of PrI₃O₉, in space group P2_1/c too but with its atoms arranged differently."], "on_the_method": {"known_error": "Twenty donors' levels were 0.13 eV from measured ones on average, but the eight deeper than 0.1 eV were 0.3 off and the worst 1.2."}}, "run_times": {"this_property": ["Our DFT code, r²SCAN single point (52 atoms, 18 k-points): 10 s on 16 vCPUs (AMD EPYC).", "Our DFT code, HSE06 single point with band energies (52 atoms, 8 k-points, bands at 1 k-point): 6.9 min on 32 vCPUs (Intel Xeon).", "Our DFT code, r²SCAN single point with band energies (52 atoms, 24 k-points, bands at 4 k-points): 12 s on 16 vCPUs (AMD EPYC).", "Our DFT code, r²SCAN DFPT Γ-point phonons, permittivity and Born charges with their ground state (52 atoms, 18 k-points): 83 min on 16 vCPUs (AMD EPYC).", "pydefect, finite-size charge corrections, 19 runs: 1 to 4 s each on 4 vCPUs, summing to 45 s.", "Its runs, timed or not, include those on the perfect crystal, and the semilocal search for the defect's structures."]}}